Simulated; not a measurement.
{"title": "SiH₂Cl₂(g) → SiH₂Cl* + Cl*, at the two atoms of one dimer (bare Si and bare Si) on otherwise H-covered Si(001)-2×1, with one Sb atom in the nearest like top site that isn't bonded to the site", "sort": "dissociative adsorption", "process": "epitaxy on Si from the vapour, or its doping, pretreatment or contamination", "equation": "SiH₂Cl₂(g) → SiH₂Cl* + Cl*", "surface": "H-covered Si(001)-2×1, with one Sb atom in the nearest like top site that isn't bonded to the site: rows of dimers, eight to a cell. Each dangling bond bears H, except on Sb and at the reacting site. The site is the two atoms of one dimer (Si and Si), which are bare. What it costs to uncover a site isn't counted. In the equation, * marks a group on the surface.", "molecules": ["dichlorosilane"], "series": [{"series": "dissociative adsorption, as a guest atom changes (reaction: SiH₂Cl₂(g) → SiH₂Cl* + Cl*; crystal: Si; face: (001)-2×1; cover of the other sites: H; at the two atoms of one dimer (bare Si and bare Si))", "what_changes": "a guest atom", "here": "with one Sb atom in the nearest like top site that isn't bonded to the site"}, {"series": "dissociative adsorption, as the reaction changes (crystal: Si; face: (001)-2×1; cover of the other sites: H; a guest atom: with one Sb atom in the nearest like top site that isn't bonded to the site; at the two atoms of one dimer (bare Si and bare Si))", "what_changes": "the reaction", "here": "SiH₂Cl₂(g) → SiH₂Cl* + Cl*"}], "method": {"slab": "The slab has 7 atomic layers, and was built at the bulk's r²SCAN+rVV10 lattice constants. Its lowest two layers are held, as is the underside's ending of H. The top's reconstruction and cover were chosen, and weren't tested against others. For this record DFT relaxed all but the 64 held atoms of the slab's 157 (Si₁₁₁SbH₄₅), in a periodic cell of 15.37 by 15.37 Å at 90° (2.36 nm²) that is 27.5 Å high.", "dft": "Plane-wave PAW DFT in our DFT code, with a cutoff of 510 eV (around which the plane waves fade out), the single k-point (0.25, 0.25), Gaussian smearing of 0.02 eV and a dipole correction. Each gas is one molecule in a box, at the same cutoff. Structures were converged on r²SCAN+rVV10's own forces, to 0.03 eV/Å unless a doubt says otherwise, by our optimiser, in which a learned potential only chooses the next point. Each energy is then a single point with a search for lower electronic states, magnetic ones included. The values in HSE06-D3(BJ), rev-vdW-DF2 and RPBE are such single points on r²SCAN+rVV10's structures, and not those methods' own minima or saddles. RPBE has no dispersion term, so can put a state that dispersion binds, as it does a large adsorbed molecule, far too high.", "search": "Paths were searched with the potential PET-MAD (PET-MAD-S 1.6, learned from r²SCAN without spin), with D3(BJ) added. From 2 choices of reacting atoms it relaxed 112 poses with the bonds half made, tried to climb from 16 of them to saddles, and drove the bonds from 10 other starts, and found 10 paths, repeats included. 4 of the lowest paths were then tried in DFT. The record gives one that runs downhill from the gas if there is one, and otherwise the lowest, preferring those without side reactions. Each saddle has a negative curvature in DFT, and was followed down on both sides. A lower path, or another reaction altogether, may exist. Any barrier between the gas and the path's start wasn't searched for in DFT.", "zero_point_terms": "They are harmonic, from the vibrations of 11 atoms at and around the reacting bonds, with all the others held. Each is for r²SCAN+rVV10's own states, and needn't suit a method whose value is between others.", "warnings": "The optimiser's points go through the program's interface for dynamics, which can warn of a trajectory's energy whenever the search jumps to an unrelated structure. A real change of electronic state at a given structure shows against its single point, and is then listed as a doubt."}, "known_errors": ["This sort of step missed our check against measurements. Against 3 measured activation energies of hydrides' and HCl's sticking on Si(001) and Ge(001), with zero-point terms added and the lowest of our mechanisms for each, r²SCAN+rVV10 was off by 0.33 eV on average (98% of their mean size), and too low in each. On the same structures the error was 0.26 eV (77%) in HSE06-D3(BJ), 0.21 eV (62%) in rev-vdW-DF2, 0.19 eV (57%) in RPBE. An apparent activation energy of sticking is only a rough measure of the saddle's energy from the gas.", "In 94 random steps of this kind, a second search with two to four times the tries found a path more than 0.1 eV lower, or one with no barrier, in 6, where barriers averaged 1.0 eV. Six slower ones hadn't ended, and neither search can find a mechanism that wasn't among its routes.", "On our structures, mostly of non-metals, VASP's single points repeated 133 of r²SCAN+rVV10's barriers to 0.008 eV on average (1% of their mean size), and 159 reaction energies to 0.012 eV (1%). A finer k-mesh moved such values by under 0.01 eV on average (under 1%), and by 0.17 eV at most.", "Energies are electronic ones, extrapolated to no smearing, with no zero-point, thermal or entropy terms and no spin–orbit coupling. They hold for this slab and coverage, and the slab's size wasn't varied for this case."], "reacting_bonds": {"site_and_mechanism": "SiH₂Cl goes to a surface Si atom and Cl to the other", "bonds_to_form": ["Si158–Si12", "Cl159–Si11"], "bonds_to_break": ["Si158–Cl159"]}, "outcome": "One saddle was found on the path.", "values": [{"quantity": "barrier", "definition": "The energy of the saddle less that of the path's start.", "eV": {"r²SCAN+rVV10": 0.05, "HSE06-D3(BJ)": 0.01, "rev-vdW-DF2": 0.08, "RPBE": 0.09}, "agreement": "The slab's 3 methods with dispersion span 0.07 eV.", "zero_point_term_to_add_eV": {"r²SCAN+rVV10": -0.01}}, {"quantity": "saddle's energy from the gas", "definition": "The energy of the saddle less that of the reactants apart. It's negative where the saddle lies below the gas's level.", "eV": {"r²SCAN+rVV10": -0.37, "HSE06-D3(BJ)": -0.55, "rev-vdW-DF2": -0.34, "RPBE": 0.19}, "agreement": "The slab's 3 methods with dispersion agree on the sign, and span 0.21 eV, or 57% of r²SCAN+rVV10's value. RPBE, without dispersion, has the opposite sign to r²SCAN+rVV10.", "zero_point_term_to_add_eV": {"r²SCAN+rVV10": 0.0}}, {"quantity": "reverse barrier", "definition": "The energy of the saddle less that of the path's end.", "eV": {"r²SCAN+rVV10": 2.07, "HSE06-D3(BJ)": 2.06, "rev-vdW-DF2": 1.93, "RPBE": 1.87}, "agreement": "The slab's 3 methods with dispersion span 0.14 eV, or 7% of r²SCAN+rVV10's value.", "zero_point_term_to_add_eV": {"r²SCAN+rVV10": -0.02}}, {"quantity": "largest rise", "definition": "Each method's own largest rise from one state to a later one, between the reactants and the products, among the states that it calculated. In r²SCAN+rVV10 it's from the path's start to the saddle.", "eV": {"r²SCAN+rVV10": 0.05, "HSE06-D3(BJ)": 0.01, "rev-vdW-DF2": 0.08, "RPBE": 0.19}, "agreement": "The slab's 3 methods with dispersion span 0.07 eV.", "zero_point_term_to_add_eV": {"r²SCAN+rVV10": -0.01}}, {"quantity": "adsorption energy", "definition": "The energy of the path's start less that of the reactants apart. It's negative where the gas binds, before it reacts. Only places near the reacting sites were searched.", "eV": {"r²SCAN+rVV10": -0.41, "HSE06-D3(BJ)": -0.56, "rev-vdW-DF2": -0.42, "RPBE": 0.1}, "agreement": "The slab's 3 methods with dispersion agree on the sign, and span 0.15 eV, or 37% of r²SCAN+rVV10's value. RPBE, without dispersion, has the opposite sign to r²SCAN+rVV10.", "zero_point_term_to_add_eV": {"r²SCAN+rVV10": 0.01}}, {"quantity": "reaction energy", "definition": "The energy of the path's end less that of the reactants apart. It's negative where the step releases energy. The product is the minimum in which this path ends, and may not be the lowest.", "eV": {"r²SCAN+rVV10": -2.43, "HSE06-D3(BJ)": -2.61, "rev-vdW-DF2": -2.27, "RPBE": -1.68}, "agreement": "The slab's 3 methods with dispersion agree on the sign, and span 0.34 eV, or 14% of r²SCAN+rVV10's value. RPBE, without dispersion, has the same sign as r²SCAN+rVV10.", "zero_point_term_to_add_eV": {"r²SCAN+rVV10": 0.02}}], "rate_constants": {"about": "log₁₀ of rates in s⁻¹ over one saddle at one site, by harmonic transition-state theory. Each takes its method's energies, and r²SCAN+rVV10's quantum vibrations of the atoms that the zero-point terms cover, with those under 50 cm⁻¹ raised to that. The spread is that of the methods with dispersion. It isn't the whole error, since tunnelling, other paths, anharmonic motion and the other atoms' entropy are left out. None is given where a barrier is too low for the theory, or from a molecule that the method binds by under 3kT. They haven't been checked against measurements, and aren't rates of growth or etching.", "tables": [{"of": "From the gas over the saddle. It's for a free site and an ideal gas at 1 Torr, and holds while adsorbed molecules mostly desorb again. None is given where they would mostly fill the site.", "rates": [{"celsius": 400, "log10_per_second": {"r²SCAN+rVV10": 3.3, "HSE06-D3(BJ)": null, "rev-vdW-DF2": 3.1, "RPBE": -0.9}}, {"celsius": 600, "log10_per_second": {"r²SCAN+rVV10": 2.9, "HSE06-D3(BJ)": 3.9, "rev-vdW-DF2": 2.7, "RPBE": -0.4}, "spread_in_decades": 1.2}, {"celsius": 800, "log10_per_second": {"r²SCAN+rVV10": 2.6, "HSE06-D3(BJ)": 3.5, "rev-vdW-DF2": 2.5, "RPBE": 0.0}, "spread_in_decades": 1.0}, {"celsius": 1000, "log10_per_second": {"r²SCAN+rVV10": 2.5, "HSE06-D3(BJ)": 3.2, "rev-vdW-DF2": 2.4, "RPBE": 0.3}, "spread_in_decades": 0.8}]}, {"of": "From the path's start over the saddle. The molecule can desorb instead, so this doesn't rank gases by how readily they react.", "rates": [{"celsius": 400, "log10_per_second": {"r²SCAN+rVV10": 11.5, "HSE06-D3(BJ)": null, "rev-vdW-DF2": 11.3, "RPBE": null}}, {"celsius": 600, "log10_per_second": {"r²SCAN+rVV10": 11.6, "HSE06-D3(BJ)": null, "rev-vdW-DF2": 11.4, "RPBE": null}}, {"celsius": 800, "log10_per_second": {"r²SCAN+rVV10": 11.6, "HSE06-D3(BJ)": null, "rev-vdW-DF2": 11.5, "RPBE": null}}, {"celsius": 1000, "log10_per_second": {"r²SCAN+rVV10": 11.7, "HSE06-D3(BJ)": null, "rev-vdW-DF2": 11.5, "RPBE": null}}]}, {"of": "Backwards from the path's end over the saddle.", "rates": [{"celsius": 400, "log10_per_second": {"r²SCAN+rVV10": -3.1, "HSE06-D3(BJ)": -3.0, "rev-vdW-DF2": -2.0, "RPBE": -1.6}, "spread_in_decades": 1.1}, {"celsius": 600, "log10_per_second": {"r²SCAN+rVV10": 0.5, "HSE06-D3(BJ)": 0.5, "rev-vdW-DF2": 1.3, "RPBE": 1.6}, "spread_in_decades": 0.8}, {"celsius": 800, "log10_per_second": {"r²SCAN+rVV10": 2.7, "HSE06-D3(BJ)": 2.7, "rev-vdW-DF2": 3.3, "RPBE": 3.6}, "spread_in_decades": 0.6}, {"celsius": 1000, "log10_per_second": {"r²SCAN+rVV10": 4.2, "HSE06-D3(BJ)": 4.3, "rev-vdW-DF2": 4.8, "RPBE": 5.0}, "spread_in_decades": 0.6}]}]}, "notes": ["In the potential, 2 of the 10 paths that were found reached the product with no saddle.", "HSE06-D3(BJ)'s values are less sure, since the program warned of the surface before the step (dispersion reference change)."], "states": {"about": "All of these are r²SCAN+rVV10's, unless a key names another method. An atom's number is its place in the cell, and a bonded neighbour is any atom within about 1.3 times the sum of the covalent radii, which at a saddle can be a mere contact. Energies count from the surface before the step, with any arriving gas far away. An imaginary wavenumber is from DFT's curvature along a direction that the optimiser's model gave, so its size is a lower limit. Stiff vibrations are the harmonic ones above 1300 cm⁻¹, of the atoms around the reacting bonds alone. Bader's charges are left out where their basins were doubtful, and on a slab with covalent bonds between like atoms, where their signs can mislead. Löwdin's are on another scale, and are too positive by the electrons that their orbitals miss, as their mean shows. A slab's gap and edges are those of the whole thin slab at its k-points, surface states and underside included, so they aren't the material's own. Those points omit Γ, so they can overstate even the slab's gap, and serve only to compare states. Where a molecule has no bound empty level, its LUMO is a state of its box. The dipole is the whole cell's, and is positive where its positive end is on top.", "in_order": [{"state": "the surface before the step", "is": "a minimum", "bonded_neighbours_Å": {"Si11": "Si12 2.29, Si27 2.37, Si23 2.37", "Si12": "Si11 2.29, Si28 2.33, Si24 2.33"}, "loewdin_charges_e": {"Si11": -0.14, "Si12": 0.22, "mean of all atoms": 0.04}, "gap_eV": {"r²SCAN+rVV10": 1.16, "HSE06-D3(BJ)": 1.54}, "band_edges_from_the_vacuum_eV": {"r²SCAN+rVV10": {"highest_filled": -5.14, "lowest_empty": -3.99}, "HSE06-D3(BJ)": {"highest_filled": -5.33, "lowest_empty": -3.78}}, "dipole_e_Å": 0.11}, {"state": "the arriving gas", "is": "a molecule of SiH₂Cl₂", "lengths_Å": {"Si158–Cl159": 2.04}, "stiff_vibrations_per_cm": [2268, 2280], "bonded_neighbours_Å": {"Si158": "H161 1.47, H162 1.47, Cl159 2.04, Cl160 2.04", "Cl159": "Si158 2.04"}, "loewdin_charges_e": {"Si158": 0.97, "Cl159": -0.24, "mean of all atoms": 0.07}, "homo_lumo_gap_eV": {"r²SCAN+rVV10": 7.38, "HSE06-D3(BJ)": 8.03}}, {"state": "the path's start", "is": "a minimum", "energy_eV": -0.41, "lengths_Å": {"Si158–Si12": 3.55, "Cl159–Si11": 2.63, "Si158–Cl159": 2.11}, "stiff_vibrations_per_cm": [2287, 2320], "bonded_neighbours_Å": {"Si11": "Si27 2.33, Si23 2.33, Si12 2.36, Cl159 2.63", "Si12": "Si11 2.36, Si28 2.38, Si24 2.39", "Si158": "H162 1.47, H161 1.47, Cl160 2.04, Cl159 2.11", "Cl159": "Si158 2.11, Si11 2.63"}, "loewdin_charges_e": {"Si11": 0.26, "Si12": -0.23, "Si158": 0.93, "Cl159": -0.14, "mean of all atoms": 0.04}, "gap_eV": {"r²SCAN+rVV10": 1.5, "HSE06-D3(BJ)": 1.92}, "dipole_e_Å": 0.32}, {"state": "the saddle", "is": "a saddle", "energy_eV": -0.37, "lengths_Å": {"Si158–Si12": 3.0, "Cl159–Si11": 2.38, "Si158–Cl159": 2.17}, "angles_deg": {"Cl159–Si158–Si12": 83, "Si158–Cl159–Si11": 100}, "imaginary_wavenumber_per_cm": 57, "stiff_vibrations_per_cm": [2267, 2321], "bonded_neighbours_Å": {"Si11": "Si27 2.33, Si23 2.34, Si12 2.36, Cl159 2.38", "Si12": "Si11 2.36, Si28 2.38, Si24 2.38", "Si158": "H162 1.46, H161 1.47, Cl160 2.08, Cl159 2.17", "Cl159": "Si158 2.17, Si11 2.38"}, "loewdin_charges_e": {"Si11": 0.28, "Si12": -0.22, "Si158": 0.86, "Cl159": -0.08, "mean of all atoms": 0.04}, "gap_eV": {"r²SCAN+rVV10": 1.68, "HSE06-D3(BJ)": 2.11}, "dipole_e_Å": 0.1}, {"state": "the path's end", "is": "a minimum", "energy_eV": -2.43, "lengths_Å": {"Si158–Si12": 2.33, "Cl159–Si11": 2.09, "Si158–Cl159": 3.91}, "stiff_vibrations_per_cm": [2204, 2215], "bonded_neighbours_Å": {"Si11": "Cl159 2.09, Si27 2.34, Si23 2.35, Si12 2.41", "Si12": "Si158 2.33, Si28 2.36, Si24 2.36, Si11 2.41", "Si158": "H161 1.48, H162 1.48, Cl160 2.06, Si12 2.33", "Cl159": "Si11 2.09"}, "loewdin_charges_e": {"Si11": 0.37, "Si12": -0.03, "Si158": 0.64, "Cl159": -0.24, "mean of all atoms": 0.04}, "gap_eV": {"r²SCAN+rVV10": 1.97, "HSE06-D3(BJ)": 2.43}, "dipole_e_Å": -0.07}]}, "structures": {"about": "Positions in Å of the reacting groups and the atoms that hold them, with the vacuum along +z. The slab is periodic in its plane, so two bonded atoms may be printed a cell apart. The minima and saddles are r²SCAN+rVV10's.", "the path's start": "Si11 8.69 7.71 14.64; Si12 10.97 7.70 15.24; Si23 7.81 5.75 13.72; Si24 11.41 5.84 13.80; Si27 7.80 9.66 13.74; Si28 11.41 9.55 13.80; Si158 9.14 7.22 18.24; Cl159 7.51 7.70 16.99; Cl160 8.29 6.81 20.05; H161 9.76 6.01 17.70; H162 9.97 8.42 18.35", "the saddle": "Si11 8.62 7.71 14.69; Si12 10.93 7.69 15.18; Si23 7.80 5.74 13.73; Si24 11.42 5.83 13.80; Si27 7.79 9.66 13.73; Si28 11.42 9.56 13.80; Si158 9.83 7.34 17.96; Cl159 7.93 7.71 16.97; Cl160 9.02 7.03 19.85; H161 10.36 6.02 17.60; H162 10.60 8.58 18.13", "the path's end": "Si11 8.39 7.70 14.93; Si12 10.80 7.69 14.97; Si23 7.79 5.77 13.74; Si24 11.42 5.76 13.76; Si27 7.79 9.64 13.75; Si28 11.43 9.62 13.78; Si158 11.51 7.48 17.19; Cl159 7.62 7.67 16.86; Cl160 10.99 9.16 18.28; H161 10.87 6.31 17.82; H162 12.99 7.33 17.27"}, "run_times": ["relaxations with the learned potential PET-MAD and D3(BJ) (157 atoms): 91 s on 8 vCPUs (Intel Xeon).", "search for the step's paths with the learned potential PET-MAD and D3(BJ) (162 atoms): 2,384 s on 16 vCPUs (AMD EPYC).", "r²SCAN+rVV10 relaxation in our DFT code, with the learned potential PET-MAD choosing the steps, 4 runs (157 to 162 atoms): 73 to 167 s each on 16 vCPUs (AMD EPYC, Intel Xeon).", "r²SCAN+rVV10 single point in our DFT code, with a search for lower electronic states, 7 runs (157 to 162 atoms): 144 to 279 s each on 16 vCPUs (AMD EPYC, Intel Xeon).", "r²SCAN+rVV10 relaxation of a molecule in our DFT code, with the learned potential PET-MAD choosing the steps (5 atoms): 17 s on 8 vCPUs (AMD EPYC).", "r²SCAN+rVV10 single point of a molecule in our DFT code, with a search for lower electronic states (5 atoms): 21 s on 8 vCPUs (AMD EPYC).", "r²SCAN+rVV10 search for saddles and their ends in our DFT code, with the learned potential PET-MAD choosing the steps (162 atoms): 1,544 s on 16 vCPUs (AMD EPYC).", "rev-vdW-DF2 single point of a molecule in our DFT code, with a search for lower electronic states (5 atoms): 11 s on 8 vCPUs (AMD EPYC).", "RPBE single point of a molecule in our DFT code, with a search for lower electronic states (5 atoms): 7 s on 8 vCPUs (AMD EPYC).", "HSE06-D3(BJ) single point of a molecule in our DFT code, with a search for lower electronic states (5 atoms): 16 s on 8 vCPUs (AMD EPYC).", "rev-vdW-DF2 single point in our DFT code, with a search for lower electronic states (157 atoms): 140 s on 16 vCPUs (Intel Xeon).", "RPBE single point in our DFT code, with a search for lower electronic states (157 atoms): 100 s on 16 vCPUs (Intel Xeon).", "HSE06-D3(BJ) single point in our DFT code, with a search for lower electronic states (157 atoms): 25 s on one H200.", "rev-vdW-DF2 single points on 3 structures in our DFT code, with a search for lower electronic states (162 atoms): 640 s on 16 vCPUs (Intel Xeon).", "RPBE single points on 3 structures in our DFT code, with a search for lower electronic states (162 atoms): 272 s on 16 vCPUs (AMD EPYC).", "HSE06-D3(BJ) single points on 3 structures in our DFT code, with a search for lower electronic states (162 atoms): 65 s on one H200.", "r²SCAN+rVV10 force constants by finite differences in our DFT code, 4 runs (157 to 162 atoms): 1,057 to 1,463 s each on 16 vCPUs (AMD EPYC, Intel Xeon).", "r²SCAN+rVV10 force constants by finite differences in our DFT code (5 atoms): 58 s on 8 vCPUs (AMD EPYC)."]}